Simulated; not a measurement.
{"property": "XPS core-level shifts at a defect", "host": "β-Si₃N₄", "formula": "Si3N4", "space_group": "P6_3/m", "defect": "C on a site of N", "symbol": "C_N(-1)", "charge": -1, "series": ["Core-level shifts of C in β-Si₃N₄", "Core-level shifts of the host's atoms around a guest on a site of N in β-Si₃N₄"], "method": "Every value is calculated by DFT, and not measured, in the plane-wave PAW program VASP 6.6.1. The cell has 168 sites, on a lattice from r²SCAN in our DFT code, with one mean-value k-point, a cutoff of 410 eV and the PAW files C, N and Si_GW. The start is the lowest state of this charge in an earlier search of many sites, shapes and spins, in r²SCAN and HSE06. Its relaxation is in the meta-GGA r²SCAN, as a closed shell. That state's bonds, charges and core levels are used to choose at most three atoms, within 5.5 Å of the defect. On that structure, r²SCAN, the screened hybrid HSE06 and the GGA PBEsol give each one's binding energy as the difference of two total energies (ΔSCF), without and with a whole core hole. Its electron leaves the cell, the valence electrons relax, and the atoms and the other core electrons are held. The hole has no spin, and there is no spin–orbit coupling. Such an energy holds a constant of the PAW file, so only its shift is given, from a reference in the same supercell. Our own code aligns each cell with the perfect one by its far atoms' core levels, and takes out the potential of a charged defect's images, as Kumagai and Oba's point charges (Phys. Rev. B 89, 195205) in the crystal's calculated static permittivity. Bader charges are from critic2, with the smooth valence density summed in the whole density's basins, so they can differ from all-electron ones. The warm-ups start from neutral atoms' density, which in a charged cell draws a harmless warning from VASP's mixer (BRMIX).", "definitions": "A positive shift is to a higher binding energy. It's that between two peaks of one sample, with one Fermi level, in the limit of few defects. A defect that moves the Fermi level also moves all the peaks together, which isn't counted. A charged defect's own potential is counted, with no screening by free carriers or by a nearby defect of the other sign. The initial-state part is from the Kohn–Sham core level in the ground state, and the screening part is the rest, which is negative where the electrons screen the hole better than at the reference. The final state is the one that an SCF with a closed shell reached, and there are no satellites, widths or intensities. Few atoms lie beside a dilute defect, so a shift doesn't show that its peak could be seen. A small v is a vacancy.", "lab_check": "This method missed its lab check, whose mark was a mean miss of 25%. On 36 shifts of a host's atom with one or two known bonds changed, r²SCAN's mean miss was 0.63 eV, or 56% of the measured shifts' mean size (59% in HSE06 and 52% in PBEsol). Of the 34 that were measured at 0.3 eV or more, it gave 33 the right sign and 1 almost no shift, but it gave the smaller shift of Si–H in silicon the wrong sign. All are lines of O, C, Si, Ge or As, so no metal's line was checked, and none was measured at a lone defect in a bulk crystal. They are of the same bond at a surface, at an interface or in a film, where its strain, screening and charge differ. Our shift was too large in 13 of the 14 where our defect was charged (mostly O–H), and too small in 15 of the 22 where it was neutral. On 6 shifts between two forms of a guest, mostly in heavily doped or implanted samples, r²SCAN's mean miss was 2.55 eV (89%), with every sign right. Most of that miss is from two shifts in SiO₂ between forms of opposite charge, which it made about 2.5 times too large.", "known_error": "In our tests in r²SCAN, a cell about twice as large moved 35 shifts at 16 charged defects by a mean 0.02 eV (1.5% of their mean size) and at most 0.08, and 12 shifts at 6 neutral ones by a mean 0.04 eV (6%) and at most 0.15, at a deep defect in silicon. A cutoff of 600 eV with harder PAW files for the light elements moved 20 shifts by a mean 0.01 eV (0.7%). Like atoms' core levels in the perfect cells differ by up to 0.04 eV, and mostly by under 0.01, so a shift of under 0.1 eV means little. Searching 61 defects again, with three times the random moves, found a lower state at 7 of their 183 stable charges (4%).", "notes": ["In our tests on a few gas molecules, the frozen core of this PAW file for Si made Si 2p shifts about 10% larger than all-electron ΔSCF's in PySCF with bonds to F or Cl, and about 20% with bonds to O."], "lines": [{"line": "C 1s", "atom": "C1", "which": "the defect's own C", "neighbours_in_r²SCAN": "3 Si at 1.73 to 1.74 Å", "Bader_charge_in_r²SCAN_e": -2.77, "against": "the line of C_Si(0) in the same crystal", "shift_eV": {"r²SCAN": -9.0, "HSE06": -9.15, "PBEsol": -8.54}, "agreement_between_methods": "The three methods agree on the sign. They span 0.61 eV, or 7% of their mean size.", "parts_in_r²SCAN_eV": {"initial_state": -8.77, "screening": -0.23}, "alignment_and_images_included_in_r²SCAN_eV": -0.35, "reference_sites_in_r²SCAN": [{"neighbours": "4 N at 1.52 to 1.54 Å", "Bader_charge_e": 1.2}]}, {"line": "Si 2p", "atom": "Si4", "which": "the Si whose bonds the defect changes most, or one of several such, which is on or near a site of its own, 1.7 Å from the nearest part of the defect", "neighbours_in_r²SCAN": "1 C at 1.74 Å and 3 N at 1.76 Å", "Bader_charge_in_r²SCAN_e": 3.02, "against": "the line of Si in the perfect crystal", "shift_eV": {"r²SCAN": -1.54, "HSE06": -1.54, "PBEsol": -1.46}, "agreement_between_methods": "The three methods agree on the sign. They span 0.08 eV, or 5% of their mean size.", "parts_in_r²SCAN_eV": {"initial_state": -1.4, "screening": -0.14}, "alignment_and_images_included_in_r²SCAN_eV": -0.42, "reference_sites_in_r²SCAN": [{"neighbours": "4 N at 1.73 to 1.74 Å", "Bader_charge_e": 3.08}]}, {"line": "N 1s", "atom": "N5", "which": "of the N at and around the defect, the one with the largest initial-state shift, which is on or near a site of its own, 2.8 Å from the nearest part of the defect", "neighbours_in_r²SCAN": "3 Si at 1.71 to 1.75 Å", "Bader_charge_in_r²SCAN_e": -2.32, "against": "the line of N on the same kind of site in the perfect crystal", "shift_eV": {"r²SCAN": -0.78, "HSE06": -0.78, "PBEsol": -0.75}, "shift_from_the_mean_line_of_all_its_sites_eV": {"r²SCAN": -1.08, "HSE06": -1.09, "PBEsol": -1.04}, "agreement_between_methods": "The three methods agree on the sign. They span 0.03 eV, or 4% of their mean size.", "parts_in_r²SCAN_eV": {"initial_state": -0.74, "screening": -0.04}, "alignment_and_images_included_in_r²SCAN_eV": -0.41, "reference_sites_in_r²SCAN": [{"share": 0.75, "neighbours": "3 Si at 1.73 to 1.74 Å", "Bader_charge_e": -2.31, "shift_from_the_mean_eV": 0.1}, {"is_this_atom's": true, "share": 0.25, "neighbours": "3 Si at 1.73 Å", "Bader_charge_e": -2.31, "shift_from_the_mean_eV": -0.3}]}], "structure_in_r²SCAN": {"shape": "One C lies on a 3-fold site of N, with 3 Si at 1.73 to 1.74 Å. The site of N that holds C is of kind 1 of 2, which has 3 Si at 1.73 to 1.74 Å in the perfect crystal.", "largest_force_eV_per_Å": 0.02, "triplet_above_the_closed_shell_at_this_structure_and_k_point_eV": 4.53, "nearest_and_most_shifted_atoms": {"columns": "atom, x, y and z (Å from the defect's middle), Bader charge (e), and initial-state shift (eV; C 1s, N 1s and Si 2p) from its own site in the perfect crystal, or for one of the defect's own atoms from its reference", "rows": ["C1 0.000 0.000 0.000 -2.77 -8.77", "Si2 -1.593 0.681 -0.001 +3.02 -1.40", "Si3 0.835 -0.478 -1.449 +3.02 -1.40", "Si4 0.835 -0.478 1.449 +3.02 -1.40", "N5 -1.412 2.422 -0.003 -2.32 -0.74", "N6 -2.446 0.223 1.473 -2.32 -0.71", "N7 -2.445 0.224 -1.475 -2.32 -0.71", "N8 1.073 -2.222 1.475 -2.32 -0.70", "N9 1.072 -2.221 -1.476 -2.32 -0.70", "N10 2.458 0.189 -1.497 -2.32 -0.68", "N11 2.459 0.189 1.497 -2.32 -0.68", "N12 0.002 -0.047 -2.937 -2.32 -0.66", "N13 0.002 -0.048 2.937 -2.32 -0.66", "Si14 0.203 3.023 -0.001 +3.08 -0.45", "N15 1.073 2.636 1.459 -2.32 -0.51", "N16 1.073 2.637 -1.462 -2.32 -0.51"]}, "references": {"C_Si(0)": "One C lies on a 4-fold site of Si, with 4 N at 1.52 to 1.54 Å."}, "primitive_cell_Å": ["0.0000 0.0000 -2.9061", "3.8027 -6.5865 0.0000", "-7.6055 0.0000 0.0000"], "supercell_matrix": [[0, 2, 1], [0, 1, -1], [-4, -1, 0]], "nearest_image_Å": 13.2}, "run_times": ["r²SCAN relaxation in VASP, with core levels and a triplet's single point (168 atoms): 609 s on 16 vCPUs (AMD EPYC).", "r²SCAN relaxation of the perfect cell in VASP, with core levels and Bader charges (168 atoms): 447 s on 16 vCPUs (AMD EPYC).", "r²SCAN relaxation in VASP, with core levels, a triplet's single point and Bader charges (168 atoms): 821 s on 16 vCPUs (AMD EPYC).", "r²SCAN single point in VASP, and its Bader charges in critic2, 3 runs (168 atoms): 226 to 265 s each on 16 vCPUs (AMD EPYC).", "r²SCAN single points without a core hole and with each, in VASP, from a semilocal warm-up, 4 runs (168 atoms): 382 to 997 s each on 16 vCPUs (AMD EPYC, Intel Xeon).", "HSE06 single point without a core hole, in VASP, from a semilocal warm-up, 3 runs (168 atoms): 684 to 1,077 s each on 16 vCPUs (AMD EPYC, Intel Xeon).", "HSE06 single point with a core hole, in VASP, from a semilocal warm-up, 7 runs (168 atoms): 494 to 1,046 s each on 16 vCPUs (AMD EPYC, Intel Xeon).", "PBEsol single points without a core hole and with each, in VASP, from a semilocal warm-up, 4 runs (168 atoms): 148 to 368 s each on 16 vCPUs (AMD EPYC, Intel Xeon).", "PBEsol single point without a core hole, in VASP, from a semilocal warm-up (168 atoms): 168 s on 16 vCPUs (AMD EPYC)."]}